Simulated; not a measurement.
{"fragment": "Al(CH3)F2", "formula": "AlCH3F2", "face": "NiAl(100)", "about": "Part of a network of reactions for the thermal atomic layer deposition of NiAl on itself. The slab was cut from the crystal at rev-vdW-DF2's lattice (a = 2.881 Å), and is 8.6 Å thick, with its lowest 57% of atoms held and Al outermost. In rev-vdW-DF2 its surface energy is 26% above that of the lowest face that was tried, (110), at chemical potentials midway between those of the film's equilibria with its two neighbouring solids. In rev-vdW-DF2's tests of this slab with Cl, CO and an adatom, a finer k-mesh than the energies' moved an energy of adsorption by up to 0.02 eV (1.4%), a wider cell (where the site was the same) by 0.007 eV (0.4%), and more held layers by 0.03 eV (1.9%), where the percentages are of those energies' mean size.", "method": "Plane-wave PAW DFT. rev-vdW-DF2 made the structures and vibrations, from starts that learned potentials proposed, and r²SCAN+rVV10, optB88-vdW and RPBE are single points on those structures. optB88-vdW is close kin to rev-vdW-DF2, so their agreement shows little, and RPBE has no dispersion, so it binds large fragments too weakly. A star marks what is adsorbed. Each fragment is alone in its cell on a clean face, where a film that grows is crowded and rough. Energies are electronic, with no zero-point energy unless they say so. The slab is Al48Ni36, with its lowest 48 atoms held, in a cell of 1.00 nm² by 27.5 Å, with a dipole correction. Its k-mesh is 2×2 shifted for structures and 3×3 shifted for energies, which are extrapolated from a Gaussian smearing of 0.2 eV. Each energy had a search for lower electronic states. rev-vdW-DF2's also tested for a magnet, and the other methods have spin only where it found one. Free molecules and solids were relaxed in rev-vdW-DF2 too, in cells and meshes of their own, and each method has one cutoff for them and the slab. Atoms count as bonded within 1.22 times the sum of their covalent radii plus 0.1 Å, and hollows of different stacking aren't told apart. Wavenumbers are with the slab held still, so by the reduced mass the stretch of a bond to one of its atoms is too low, by up to about half where that atom is much the lighter.", "search": "The learned potential PET-MAD relaxed 112 starts, which were made by docking it at random sites. It then tried 64 changes to the lowest. Another learned potential relaxed 144 more starts. DFT relaxed 3 of the proposed structures.", "known_errors": ["Against 9 binding energies of H, O and small molecules on Ru, Rh and Ir, derived from measurements, the mean absolute error was 0.33 eV (29% of the mean size) in rev-vdW-DF2, 0.49 (43%) in r²SCAN+rVV10, 0.33 (29%) in optB88-vdW and 0.29 (25%) in RPBE. In rev-vdW-DF2, all of them were too strong. RPBE's error is mostly that of NH₃ and two alkanes, which it binds too weakly or not at all. In rev-vdW-DF2, 7 differences between them of over 0.2 eV (0.61 on average) were 25% off, and 100% had the right sign. So rev-vdW-DF2 missed our pass mark (0.2 eV and 25%, with differences under 50% off and 85% right in sign). Trends between faces are barely tested. No measured case had a halogen, a precursor or a large ligand, or was on Mo or a compound.", "In all 26 whole reactions that were checked against tabulated enthalpies (of metal halides, carbonyls and RuO₄), all four methods put the way from the gaseous precursor to the film too far uphill, by a mean 1.6 to 1.9 eV a molecule (47% to 57% of the mean size). Their spread doesn't show this error, and how it's shared among the steps is unknown.", "A random 75 early fragments were searched again, about three times as hard and from another seed. In rev-vdW-DF2 that found a state over 0.1 eV lower (3% of a mean formation energy) in 6 of them, by at most 0.8 eV. The larger ones among them had had about 50 to 65 starts on PET-MAD, where later ones have 112."], "first_starts_that_became_something_else_on_PET-MAD": {"AlF2* + CH3*": 4, "Al(CH3)F* + F*": 1}, "adsorption_energy_eV": {"reaction": "Al(CH3)F2(g) → Al(CH3)F2*", "rev-vdW-DF2": -2.52, "r²SCAN+rVV10": -2.89, "optB88-vdW": -2.59, "RPBE": -1.84, "range": "1.05 eV, 43% of their mean size (0.37 eV without RPBE)", "signs": "agree"}, "formation_energy_eV": {"reaction": "Al(solid) + CH4(g) + 2 HF(g) → Al(CH3)F2* + 1.5 H2(g)", "rev-vdW-DF2": -4.57, "r²SCAN+rVV10": -4.92, "optB88-vdW": -4.94, "RPBE": -3.71, "range": "1.23 eV, 27% of their mean size (0.37 eV without RPBE)", "signs": "agree"}, "desorption": {"about": "Whole, by detailed balance with an ideal gas, assuming that every collision sticks with no barrier, on 15 sites a nm². It may react sooner. The adsorbate's atoms vibrate harmonically on a rigid slab, with imaginary modes and those under 50 cm⁻¹ raised to that, which understates the entropy of what is loosely bound.", "°C": [200, 300, 400], "rev-vdW-DF2_zero_point_change_on_adsorbing_eV": 0.01, "free_energy_of_adsorption_at_10_Pa_eV": {"rev-vdW-DF2": [-1.21, -0.95, -0.69], "r²SCAN+rVV10": [-1.59, -1.33, -1.07], "optB88-vdW": [-1.29, -1.02, -0.77], "RPBE": [-0.53, -0.27, -0.01]}, "log10_rate_constant_per_s": {"rev-vdW-DF2": [-9.0, -4.5, -1.3], "r²SCAN+rVV10": [-13.0, -7.8, -4.1], "optB88-vdW": [-9.7, -5.1, -1.9], "RPBE": [-1.7, 1.5, 3.8], "range": [11.3, 9.3, 7.9], "range_without_RPBE": [4.0, 3.3, 2.8]}}, "in_rev-vdW-DF2": {"bonded": "Al to 4 Al; F to 1 Al (×2)", "bonds_to_the_slab_Å": {"Al1–Al(s)": [2.83, 2.83, 3.1, 3.1], "F6–Al(s)": [1.83], "F7–Al(s)": [1.83]}, "own_bonds_Å": {"Al1–C2": 1.95, "C2–H3": 1.1, "C2–H4": 1.1, "C2–H5": 1.1, "Al1–F6": 1.88, "Al1–F7": 1.88}, "bader_charge_e": -1.04, "bader_charges_e": {"Al1": 1.58, "C2": -0.72, "H3": 0.0, "H4": 0.0, "H5": 0.01, "F6": -0.96, "F7": -0.96}, "work_function_eV": {"clean": 4.22, "with_it": 4.29}, "largest_move_of_a_slab_atom_Å": 0.12, "wavenumbers_cm-1": "52 70 81 104 138 139 183 255 372 380 389 415 642 647 656 1179 1394 1403 2934 3013 3016", "poses_and_their_eV_above_it_on_the_structures_mesh": [["Al to 4 Al; F to 1 Al (×2)", 0.0], ["Al to 3 Al; F to 1 Al (×2)", 0.03]], "structure_Å": "Al1 0.00 0.00 2.15; C2 -0.18 -0.27 4.07; H3 0.23 -1.25 4.37; H4 -1.23 -0.25 4.38; H5 0.36 0.51 4.63; F6 -0.31 1.83 1.80; F7 1.80 0.42 1.80; Al(s) -1.86 -0.31 0.03; Al(s) -0.31 2.22 0.01; Al(s) 2.17 0.57 0.01; Al(s) 0.43 -1.83 0.03"}, "run_times": ["a search for a fragment's poses with the learned potential PET-MAD (91 atoms): 478 s on 16 vCPUs (AMD EPYC).", "relaxations with a learned potential, and not DFT (91 atoms): 18 s on one shared H100.", "rev-vdW-DF2 relaxation of a slab, 4 runs (84 to 91 atoms): 53 to 300 s each on 16 vCPUs (AMD EPYC, Intel Xeon).", "rev-vdW-DF2 single point on a slab, with a search for lower electronic states, 4 runs (84 to 91 atoms): 37 to 626 s each on 16 vCPUs (AMD EPYC, Intel Xeon).", "r²SCAN+rVV10 single point on a slab, with a search for lower electronic states, 2 runs (84 to 91 atoms): 130 to 187 s each on 16 vCPUs (AMD EPYC).", "optB88-vdW single point on a slab, with a search for lower electronic states, 2 runs (84 to 91 atoms): 50 to 73 s each on 16 vCPUs (AMD EPYC, Intel Xeon).", "RPBE single point on a slab, with a search for lower electronic states, 2 runs (84 to 91 atoms): 44 to 45 s each on 16 vCPUs (Intel Xeon).", "rev-vdW-DF2 force constants of an adsorbate by finite differences in the DFT code, 2 runs (91 atoms): 395 to 754 s each on 16 vCPUs (AMD EPYC, Intel Xeon)."]}